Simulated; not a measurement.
{"formula": "YbCoC2", "space_group": "Amm2", "property": "surface energy and work function", "of": {"face": "(1 0 0)", "termination": "half a plane of Yb, with CoC2 at 1.78 Å beneath it as cut"}, "method": {"name": "r²SCAN on a slab", "program": "dft", "known_error": "In our r²SCAN tests on four faces of Fe and Ni, work functions were 0.25 to 1.0 eV too low, and Fe's mean surface energy matched measurement; other magnets' are untested."}, "notes": ["The slab was started in the crystal's magnetic order, and no other was tried at the face.", "Its f electrons can settle in other orbitals than the crystal's, which isn't checked directly. In our tests that moved a metal's surface energy by about 0.1 J/m², and made an oxide's far too high.", "The surface stress is rough: in our test on one face of a metal, it went from 0.8 to 1.9 N/m with the mesh and the thickness.", "The moments are sizes, for each element's outermost atoms, however deep those lie. Each is within a sphere whose radius is about 0.4 of its atom's shortest bond, so a change in that bond at the face changes the value by that alone.", "The cut leaves half of one plane on each side, and a face that ends in a whole plane can have very different values.", "The cut breaks 30.5 Yb–C (2.61 to 2.63 Å) and 22.8 Yb–Co (2.89 to 2.93 Å) bonds per nm², for the two new faces together.", "The slab is bare and stoichiometric. A learned potential (PET-OMat) chose its cut and starting positions, from which r²SCAN relaxed it. A reconstruction may have been missed, and no other thickness was tried.", "The values leave out spin–orbit coupling.", "The remaining notes are on the crystal's structure and ground state.", "r²SCAN binds trivalent Yb too weakly, by about 0.6 eV for each Yb atom beyond its usual error, and divalent YbCl₂ by 0.4, in our tests against measurement. It also puts Yb's filled 4f levels too high, which narrows the gap of a compound of divalent Yb or closes it.", "r²SCAN can give a metal moments that are too large, or that the real one lacks, and can choose the wrong order."], "caution": "Some of these results are doubtful; see the notes after them.", "structure": {"cell": {"a": 3.562, "b": 4.468, "c": 5.877}, "sites": [["Yb", "2a", 0, 0, 0], ["Co", "2b", 0.5, 0, 0.387], ["C", "4e", 0.5, 0.1539, 0.6978]], "relaxed_in": "r²SCAN", "starting_structure": "a calculated one from the Materials Project", "slab": {"atoms": 32, "thickness_A": 14.2, "surface_cell": {"a": 4.47, "b": 5.88, "gamma": 90.0}}}, "values": {"surface_energy_J_per_m2": 1.76, "work_function_eV": 1.97, "tensile_surface_stress_averaged_over_directions_N_per_m": 0.3, "outer_atoms_move_out_from_slab_middle_A": {"Yb": -0.22}, "moment_within_spheres_of_topmost_atoms_μB": {"Yb": 0.21, "Co": 0.74}, "their_moment_within_spheres_in_the_crystal_μB": {"Yb": 0.45, "Co": 0.5}}, "ground_state": {"method": "r²SCAN", "program": "dft", "energy_above_hull_meV_per_atom": 0, "magnetic_order": "ferromagnetic"}, "notes_on_the_results": {"notes": ["Those differ slightly, which adds to the error of any difference between the runs, and can by itself fail a check.", "The remaining notes are on the crystal's structure and ground state.", "Spin–orbit coupling takes the ground state's density of states at the Fermi level from 0.44 to 0.57 per eV per atom."]}, "run_times": {"this_property": ["The learned potential PET-OMat, first guess at the structure, which DFT may not use (4 atoms): 10 s on 4 vCPUs (AMD EPYC).", "The learned potential PET-OMat, screening and relaxations of candidate slabs, 3 runs (at most 96 atoms): from 34 s (1 face) to 2.2 min (12 faces) on 16 vCPUs (AMD EPYC), summing to 3.5 min.", "r²SCAN relaxation in a fixed cell, 4 runs (spin-polarised, cell with vacuum): from 39 s (12 atoms, 110 k-points, 6 steps) to 2.6 min (32 atoms, 63 k-points, 5 steps) on 16 vCPUs (AMD EPYC), summing to 7.6 min.", "r²SCAN single point, 7 runs (spin-polarised): from 33 s (4 atoms, 4,560 k-points) to 2.0 min (20 atoms, 165 k-points, cell with vacuum) on 16 vCPUs (AMD EPYC), summing to 7.5 min.", "r²SCAN single point, with its SCF unconverged (32 atoms, 130 k-points, spin-polarised, cell with vacuum): 27 min on 16 vCPUs (AMD EPYC).", "r²SCAN single point (32 atoms, 130 k-points, spin-polarised, cell with vacuum): 23 min on 32 vCPUs (AMD EPYC).", "Together these used 24 vCPU-hours.", "These runs were for 4 cuts of its faces together."]}}